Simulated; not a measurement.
{"material": "GaN with Sc on 33.3% of the cation sites, as a (0001) film at +2% biaxial strain", "series": ["GaN with n Sc on cation sites, in a cell of 48 formula units, as a film at +2% strain: the number n changes", "GaN with 16 Sc on cation sites, in a cell of 48 formula units, as a film: the strain changes", "GaN with 16 X on cation sites, in a cell of 48 formula units, as a film at +2% strain: the element X changes"], "method": "Plane-wave PAW DFT in our DFT code, with static nuclei, in a neutral periodic cell of 48 formula units, Ga32Sc16N48. Structures were searched with the learned potential PET-MAD, which also proposed the steps, and relaxed on r²SCAN+rVV10's forces at the k-point (¼, ¼, ¼). Values in r²SCAN, PBEsol and LDA are each relaxed again in that functional, on its own lattice, and HSE06's are single points on the r²SCAN+rVV10 structures. Energies, gaps and charges are taken on four k-points that include Γ, after a search for lower electronic states, which also tries spin in the main method, and in the others if the gap is narrow. A gap is between the last filled and the first empty level there, a defect's included. The smooth cutoff is centred at 570 eV, or 510 eV in HSE06. The film is a bulk cell with no surfaces, whose plane is held at this strain from the same composition's stress-free wurtzite phase (positive is tensile). Its height is free. The cations are in one fixed quasi-random arrangement. Coordinations are Hoppe's effective ones, with their weighted bond lengths. The layered structure is the wurtzite's own cell, relaxed with each column's mean buckling held at zero, so it needn't be a minimum. Two cells' levels are lined up by the mean electrostatic potential at their N atoms. There is no vibrational, surface or interface energy.", "known_errors": ["The checks against measurements give mean differences, for r²SCAN+rVV10 unless another method is named. Our marks were set beforehand. A value's is in brackets, and changes between compositions or stresses have to be within 50% of their size, with 80% going the right way.", "The lattice constant a, against AlScN and GaScN films: 0.8% off on 13 values (mark 1%); the changes are 31% off; 9 of 9 go the right way. This met our marks.", "The ratio c/a, against AlScN, AlBN, GaScN and ZnMgO films: 0.9% off on 20 values (mark 1.5%); the changes are 33% off; 12 of 12 go the right way. This met our marks.", "The HSE06 gap, against AlScN, AlBN, AlYN and ZnMgO films: 12% off on 13 values (mark 10%); the changes are 39% off; 7 of 8 go the right way. This missed our marks.", "The dopant's share past which rock salt is lower than wurtzite, against where it first appears in films: 33% off on 4 values (mark 25%). This missed our marks. It's 49% against 35 to 40% in AlScN, 37% against 58% in ZnMgO, and 19% against 30% in AlCrN.", "Other dopants weren't checked, nor the effects of vacancies or strain.", "VASP's r²SCAN+rVV10 differs by 1% on 7 energies (of 339 meV per formula unit on average).", "In undoped crystals, on 33 energies (of 350 meV per formula unit on average), the differences from the RPA are 3% for r²SCAN+rVV10, 5% for r²SCAN, 9% for PBEsol, 6% for LDA and 4% for HSE06.", "A doped cell's stress-free phases are searched twice, the second time harder. So a lower form may remain.", "Another quasi-random arrangement of the dopants changed 36 energies between phases by 5% on average, and 27 meV per formula unit at most."], "energy_over_the_wurtzite_phase_meV_per_formula_unit": {"layered hexagonal (held flat)": {"r²SCAN+rVV10": 217.5, "r²SCAN": 226.1, "PBEsol": 200.4, "LDA": 203.0, "HSE06": 228.9, "methods_agree_on_the_sign": "yes"}}, "lowest_of_these": {"r²SCAN+rVV10": "wurtzite", "r²SCAN": "wurtzite", "PBEsol": "wurtzite", "LDA": "wurtzite", "HSE06": "wurtzite"}, "changes": {"from": "GaN with Sc on 33.3% of the cation sites, as a (0001) film at 0% biaxial strain", "the layered hexagonal (held flat) phase's energy over the wurtzite phase's, in meV per formula unit": {"r²SCAN+rVV10": -102.4, "r²SCAN": -98.4, "PBEsol": -99.7, "LDA": -105.6, "HSE06": -100.3, "methods_agree_on_the_sign": "yes"}, "the wurtzite phase's gap, in eV": {"r²SCAN+rVV10": -0.31, "r²SCAN": -0.3, "PBEsol": -0.3, "LDA": -0.3, "HSE06": -0.32, "methods_agree_on_the_sign": "yes"}, "the wurtzite phase's last filled and first empty levels, in eV": {"HSE06": [0.21, -0.11]}}, "phases": {"wurtzite": {"search": "PET-MAD relaxed 17 starts, of which 17 kept this phase, and r²SCAN+rVV10 refined 1.", "r²SCAN+rVV10": {"a_A": 3.365, "c_A": 5.073, "c_over_a": 1.508, "mean_u": 0.3967, "least_and_most_buckling_of_a_column_A": [0.39, 0.59], "volume_per_cation_site_A3": 24.87, "by_element": {"Ga": {"coordination": 4.0, "bond_A": 1.974, "bader_charge_e": 1.64}, "Sc": {"coordination": 4.0, "bond_A": 2.095, "bader_charge_e": 1.9}, "N": {"coordination": 3.9, "bond_A": 2.006, "bader_charge_e": -1.73}}, "mean_stress_in_the_plane_GPa": 5.5}, "r²SCAN": {"a_A": 3.371, "c_A": 5.095}, "PBEsol": {"a_A": 3.365, "c_A": 5.073}, "LDA": {"a_A": 3.335, "c_A": 5.018}, "gap_eV": {"r²SCAN+rVV10": 2.62, "r²SCAN": 2.64, "PBEsol": 2.19, "LDA": 2.38, "HSE06": 3.42}}, "layered hexagonal (held flat)": {"r²SCAN+rVV10": {"a_A": 3.365, "c_A": 4.689, "c_over_a": 1.393, "mean_u": 0.5, "least_and_most_buckling_of_a_column_A": [0.0, 0.0], "volume_per_cation_site_A3": 22.99, "by_element": {"Ga": {"coordination": 3.4, "bond_A": 1.924, "bader_charge_e": 1.68}, "Sc": {"coordination": 4.3, "bond_A": 2.085, "bader_charge_e": 1.89}, "N": {"coordination": 3.6, "bond_A": 1.971, "bader_charge_e": -1.75}}, "mean_stress_in_the_plane_GPa": -10.2}, "r²SCAN": {"a_A": 3.371, "c_A": 4.719}, "PBEsol": {"a_A": 3.365, "c_A": 4.684}, "LDA": {"a_A": 3.335, "c_A": 4.631}, "gap_eV": {"r²SCAN+rVV10": 2.28, "r²SCAN": 2.27, "PBEsol": 1.85, "LDA": 1.95, "HSE06": 3.04}, "last_filled_and_first_empty_levels'_shifts_from_the_wurtzite_phase_eV": {"HSE06": [0.69, 0.32]}}}, "r²SCAN+rVV10_structure_of_the_wurtzite_phase": {"cell_A": [[10.095, 0.0, 0.0], [0.0, 11.657, 0.0], [0.0, 0.0, 10.146]], "fractional_positions": {"Ga": "0.9992 0.0088 0.0015; 0.1675 0.2440 0.0015; 0.9983 0.1610 0.2533; 0.9940 0.0053 0.5039; 0.1548 0.2545 0.5026; 0.9953 0.1705 0.7530; 0.1652 0.4144 0.7555; 0.9936 0.6694 0.2552; 0.1577 0.9220 0.2551; 0.9925 0.4958 0.5076; 0.9972 0.6691 0.7476; 0.1614 0.9206 0.7508; 0.3332 0.1683 0.2612; 0.5057 0.4079 0.2604; 0.5096 0.2476 0.5052; 0.3399 0.4968 0.0083; 0.5010 0.7474 0.0004; 0.5092 0.9188 0.2561; 0.5113 0.7498 0.5043; 0.5028 0.9125 0.7491; 0.8332 0.2468 0.0032; 0.6686 0.1613 0.2557; 0.6725 0.9978 0.5058; 0.8323 0.2494 0.5033; 0.6740 0.1654 0.7518; 0.8313 0.4144 0.7546; 0.6594 0.4975 0.0014; 0.8359 0.9193 0.2554; 0.6767 0.5015 0.5044; 0.8300 0.7503 0.5055; 0.6724 0.6681 0.7549; 0.8389 0.9214 0.7502", "Sc": "0.1609 0.4116 0.2373; 0.9977 0.4988 0.9841; 0.1616 0.7552 0.9995; 0.1582 0.7529 0.4925; 0.3320 0.0000 0.0043; 0.4999 0.2529 0.9967; 0.3355 0.9979 0.4841; 0.3291 0.1645 0.7347; 0.5045 0.4188 0.7377; 0.3376 0.6712 0.2434; 0.3307 0.4956 0.4862; 0.3335 0.6668 0.7465; 0.6693 0.0001 0.9935; 0.8311 0.4129 0.2444; 0.8345 0.7554 0.9920; 0.6694 0.6677 0.2446", "N": "0.9974 0.0014 0.1946; 0.1656 0.2340 0.1950; 0.9949 0.1673 0.4456; 0.1490 0.4138 0.4422; 0.9993 0.0065 0.6952; 0.1510 0.2558 0.6944; 0.9992 0.1721 0.9453; 0.1784 0.4099 0.9550; 0.9953 0.5115 0.1879; 0.1573 0.7568 0.2104; 0.9848 0.6584 0.4498; 0.1510 0.9259 0.4456; 0.9984 0.4995 0.7069; 0.1577 0.7559 0.7019; 0.9993 0.6682 0.9378; 0.1567 0.9271 0.9441; 0.3355 0.0006 0.2188; 0.5010 0.2444 0.2059; 0.3317 0.1801 0.4590; 0.5157 0.4115 0.4572; 0.3339 0.9873 0.6935; 0.5122 0.2430 0.6990; 0.3276 0.1679 0.9404; 0.4982 0.4243 0.9426; 0.3439 0.4913 0.2099; 0.5043 0.7628 0.1921; 0.3427 0.6740 0.4526; 0.5171 0.9112 0.4479; 0.3216 0.4949 0.6910; 0.5137 0.7503 0.6965; 0.3364 0.6612 0.9603; 0.4985 0.9062 0.9410; 0.6700 0.0002 0.2001; 0.8337 0.2372 0.1953; 0.6699 0.1624 0.4491; 0.8329 0.4131 0.4509; 0.6701 0.9996 0.7005; 0.8330 0.2509 0.6957; 0.6743 0.1709 0.9427; 0.8198 0.4098 0.9493; 0.6558 0.4932 0.1940; 0.8410 0.7593 0.1967; 0.6707 0.6650 0.4498; 0.8350 0.9165 0.4496; 0.6815 0.5080 0.6963; 0.8341 0.7546 0.7010; 0.6608 0.6609 0.9502; 0.8454 0.9266 0.9402"}}, "run_times": ["one phase's search with PET-MAD, and its r²SCAN+rVV10 relaxations in our DFT code (96 atoms): 135 s on 4 vCPUs (AMD EPYC).", "one phase's search with PET-MAD, and its r²SCAN+rVV10 relaxations in our DFT code (96 atoms): 121 s on 8 vCPUs (AMD EPYC).", "one phase's r²SCAN+rVV10 relaxations in our DFT code as a clamped film, with starts and steps from PET-MAD (96 atoms): 186 s on 8 vCPUs (AMD EPYC).", "one route's r²SCAN+rVV10 relaxations and elastic bands in our DFT code, with starts and steps from PET-MAD (96 atoms): 555 s on 8 vCPUs (AMD EPYC).", "r²SCAN+rVV10 single points in our DFT code, with a search for lower electronic states and Bader charges (96 atoms): 1,136 s on 8 vCPUs (Intel Xeon).", "the phases, bands and saddle relaxed again in r²SCAN, in our DFT code, with steps from PET-MAD (96 atoms): 1,002 s on 8 vCPUs (Intel Xeon).", "r²SCAN single points in our DFT code, with a search for lower electronic states (96 atoms): 623 s on 8 vCPUs (Intel Xeon).", "the phases, bands and saddle relaxed again in PBEsol, in our DFT code, with steps from PET-MAD (96 atoms): 327 s on 8 vCPUs (AMD EPYC).", "PBEsol single points in our DFT code, with a search for lower electronic states (96 atoms): 168 s on 8 vCPUs (Intel Xeon).", "the phases, bands and saddle relaxed again in LDA, in our DFT code, with steps from PET-MAD (96 atoms): 539 s on 8 vCPUs (Intel Xeon).", "LDA single points in our DFT code, with a search for lower electronic states (96 atoms): 200 s on 8 vCPUs (Intel Xeon).", "HSE06 single points in our DFT code, with a search for lower electronic states (96 atoms): 957 s on 16 vCPUs (Intel Xeon)."]}